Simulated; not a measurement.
{"material": "amorphous GeO₂", "defect": "interstitial Ag", "method": "These results are calculated by density functional theory, in the hybrid HSE06 unless a key names another functional. The film is modelled by 6 periodic cells, with no surface, which were chosen from 11 for a low energy and a wide gap. First the learned potential PET-MAD-S 1.6 quenched them from the melt at about 60 K/ps, with springs to keep hot anions from pairing. r²SCAN then aged each by keeping whichever of over 100 local disturbances lowered it, and r²SCAN+rVV10 relaxed it to zero stress. Plain r²SCAN then relaxed its atoms once more. Each site is a random hollow of a cell. The film only relaxes about the defect, and isn't melted or annealed with it, so an impurity that was there during growth may be bonded otherwise. The search can move the defect by a bond or more, and to another place at each charge. Our plane-wave PAW DFT code relaxed each charge at fixed volume and spin, first in r²SCAN (500 eV) from distorted starts and from the neighbouring charges' structures, and then in HSE06 (450 eV) from the best of those, at the k-point (¼, ¼, ¼), with Γ too for the band edges. Spin–orbit coupling and zero-point motion are left out. Charged cells have Kumagai and Oba's correction, and vertical levels that of Gake et al., both in our own code, with the film's dielectric constants from perturbation theory in r²SCAN, at Γ in one to three of its cells.", "known_error": "In our tests, mostly on vacancies, H and main-group guests in oxides and nitrides, a site's thermodynamic level in HSE06 moved by 0.05 eV in VASP at the same structures (root mean square), by 0.2 in a cell four times as large, and by 0.2 with 60% more starts, which moved a mean of six sites by 0.1. Most hardly moved, and a few by 1 eV or more. Those starts moved HSE06's vertical levels by 0.4 eV, and formation energies in both HSE06 and r²SCAN by 0.2, apart from two sites in Si₃N₄. Where we compared them, HSE06's gaps of such cells lay from about 1.5 eV under measured ones (SiO₂ and AlN) to about 1 over (Nb₂O₅), so whether a level near an edge is in a real film's gap isn't settled.", "check_against_measurements": "In HSE06, eleven vertical levels in amorphous oxides were 0.9 eV from measured absorption, photoemission and detrapping energies (root mean square), which misses our bar of 0.6, though an absorption also has the attraction that these leave out. The error in a change was 1.2 eV, against 2.1 for predicting none. HSE06's thermodynamic levels in two silicate glasses failed against redox potentials in melts: under 80% of pairs were in order, and changes were worse than predicting none. A melt compensates each charge and these cells don't, and the errors follow the defect's charge, by about 1 eV for each unit.", "definitions": "A level is the Fermi level at which two relaxed charges are equal in energy, whatever barrier lies between them. A vertical level keeps the atoms of its first charge, and has no attraction between electron and hole. Each method's edges are its own highest filled and lowest empty levels of the same cell with nothing added. They can be tail states, and they and the film's own traps can lie on the miscoordinated atoms that a fast quench leaves. U is the level at which a charge gains an electron less that at which it loses one. It is given only at sites where every carrier is on or beside the defect, and the spin on the Ag changes in both steps with no bond between anions made or broken, so its mean needn't be the difference of the mean levels. A carrier counts as spread if under about half of it lies in a sphere of 15 atoms' volume. So small a cell can't hold a shallow, hydrogen-like state. A state with no unpaired electron is spin-restricted. Each method has its own state of each charge, which is the lowest that it found, except that one with a spread carrier has to be 0.7 eV lower to count, and one with a carrier trapped elsewhere 0.5 eV. Charges that weren't tried can be lower, as the film itself can trap further carriers. A bond is any contact within 0.45 Å of the covalent radii's sum that no third atom bridges at over 80°. Formation energies have the Fermi level at the method's own valence edge, and exchange atoms with fcc Ag. They leave out what the glass itself gained, where undoing the defect shows a gain. If the Ag held all the change, its formal valence would be the charge. An atom's spin or share is that in its Voronoi cell.", "charges_tried": ["+2", "+1", "0", "−1"], "charges_left_out_as_too_large_for_the_cell": ["+3"], "site": "1 of 6", "place_angstrom": [3.94, 1.06, 4.03], "the_host_cells_atoms_by_number_of_bonds_in_r2scan": {"Ge": {"4": 36}, "O": {"2": 72}}, "structure_before_relaxing_made_from_the_r2scan_host": {"lattice_angstrom": [[11.444, -0.068, -0.373], [-0.068, 12.42, 0.459], [-0.373, 0.459, 12.699]], "positions_angstrom": {"Ge1": [3.76, 1.46, 8.54], "Ge2": [0.64, 10.19, 10.14], "Ge3": [9.76, 11.11, 5.65], "Ge4": [7.08, 12.01, 9.67], "Ge5": [5.91, 4.74, 8.58], "Ge6": [6.96, 0.12, 1.42], "Ge7": [3.32, 8.8, 7.38], "Ge8": [0.88, 7.41, 3.14], "Ge9": [10.49, 8.45, 7.55], "Ge10": [5.76, 1.45, 11.22], "Ge11": [6.03, 5.96, 5.7], "Ge12": [4.54, 4.21, 11.34], "Ge13": [0.27, 11.69, 3.42], "Ge14": [8.16, 3.76, 5.12], "Ge15": [1.44, 3.83, 12.11], "Ge16": [4.86, 7.42, 12.42], "Ge17": [2.68, 9.98, 2.54], "Ge18": [5.54, 9.24, 9.69], "Ge19": [11.09, 4.19, 6.23], "Ge20": [-0.17, 1.21, 6.78], "Ge21": [9.24, 10.26, 10.93], "Ge22": [9.39, 7.96, 2.38], "Ge23": [6.57, 2.08, 7.36], "Ge24": [7.41, 10.18, 3.67], "Ge25": [11.04, 1.77, 0.88], "Ge26": [1.26, 6.89, 6.11], "Ge27": [7.54, 7.35, 8.1], "Ge28": [8.21, 2.91, 2.11], "Ge29": [0.89, 6.27, 0.23], "Ge30": [9.81, 11.58, 0.73], "Ge31": [2.2, 9.34, 12.5], "Ge32": [4.9, 8.51, 4.62], "Ge33": [7.41, 5.89, 1.35], "Ge34": [0.74, 2.91, 9.08], "Ge35": [9.13, 7.42, 12.09], "Ge36": [1.94, 11.64, 7.79], "O37": [2.0, 11.35, 3.38], "O38": [0.73, 11.54, 9.04], "O39": [10.75, 7.72, 3.42], "O40": [8.85, 8.56, 10.79], "O41": [8.56, 11.0, 12.35], "O42": [9.99, 7.98, 0.74], "O43": [-0.13, 2.69, 5.87], "O44": [2.2, 10.05, 10.9], "O45": [10.34, 1.03, 12.32], "O46": [4.0, 8.82, 8.98], "O47": [7.2, 0.84, 10.44], "O48": [-0.19, 7.68, 6.62], "O49": [9.27, 7.39, 8.2], "O50": [3.12, 3.36, 11.92], "O51": [4.82, 2.18, 7.36], "O52": [8.93, 3.19, 3.67], "O53": [0.53, 3.16, 10.78], "O54": [8.59, 9.48, 2.59], "O55": [8.43, 6.52, 2.62], "O56": [9.79, 12.65, 6.44], "O57": [5.65, 8.4, 11.22], "O58": [6.99, 0.42, 7.7], "O59": [0.75, 5.27, 5.72], "O60": [0.22, 4.37, 8.26], "O61": [11.0, 10.74, 1.7], "O62": [6.97, 1.68, 2.2], "O63": [11.59, 8.7, 8.89], "O64": [5.23, 5.09, 7.0], "O65": [6.9, 4.88, 4.66], "O66": [10.4, 6.26, 11.86], "O67": [4.81, 5.71, 12.12], "O68": [1.22, 12.79, 6.71], "O69": [9.61, 2.77, 1.06], "O70": [6.83, 8.86, 8.59], "O71": [6.88, 6.09, 9.13], "O72": [2.57, 7.23, 7.22], "O73": [4.83, 6.77, 4.71], "O74": [4.55, 9.16, 6.2], "O75": [8.69, -0.15, 1.33], "O76": [0.0, 0.98, 2.76], "O77": [1.9, 7.39, 4.55], "O78": [6.58, 8.83, 4.34], "O79": [4.05, 9.3, 3.34], "O80": [2.1, 10.03, 7.13], "O81": [0.99, 2.8, 0.84], "O82": [7.37, 2.39, 5.86], "O83": [7.71, 6.5, 12.42], "O84": [2.35, 2.47, 8.58], "O85": [0.73, 8.37, 12.38], "O86": [6.99, 3.35, 8.51], "O87": [9.37, 4.56, 6.12], "O88": [4.39, 1.25, 10.16], "O89": [9.79, 9.9, 6.9], "O90": [6.29, 11.24, 2.87], "O91": [8.56, 11.1, 9.56], "O92": [7.15, 7.08, 6.42], "O93": [11.1, 10.93, 4.53], "O94": [5.89, 3.14, 11.66], "O95": [1.48, 8.75, 2.23], "O96": [4.52, 4.48, 9.6], "O97": [3.01, 10.24, 0.84], "O98": [10.94, 10.61, 10.99], "O99": [3.29, 8.02, 12.79], "O100": [8.21, 11.12, 4.89], "O101": [0.92, 6.08, 1.99], "O102": [5.96, 0.07, 0.0], "O103": [3.44, 12.25, 8.41], "O104": [5.73, 10.94, 10.03], "O105": [7.15, 4.21, 1.62], "O106": [1.58, 5.57, 12.19], "O107": [-0.32, 1.65, 8.48], "O108": [6.05, 6.98, 1.27], "Ag109": [3.94, 1.06, 4.03]}}, "gap_in_hse06_ev": 5.41, "gap_in_r2scan_ev": 4.13, "levels": [{"charges": "+2/+1", "above_valence_edge_in_hse06_ev": -0.33, "below_conduction_edge_in_hse06_ev": 5.73, "above_valence_edge_in_r2scan_ev": -0.5, "notes_on_hse06": ["Here it lies below the valence edge, so charge +2 is at best metastable."]}, {"charges": "+1/0", "above_valence_edge_in_hse06_ev": 4.91, "below_conduction_edge_in_hse06_ev": 0.49, "above_valence_edge_in_r2scan_ev": 3.86}, {"charges": "0/−1", "above_valence_edge_in_hse06_ev": 3.76, "below_conduction_edge_in_hse06_ev": 1.64, "above_valence_edge_in_r2scan_ev": 2.9}, {"charges": "+1/−1", "above_valence_edge_in_hse06_ev": 4.34, "below_conduction_edge_in_hse06_ev": 1.07, "above_valence_edge_in_r2scan_ev": 3.38}], "vertical_levels": [{"from_charge": "+2", "to_charge": "+1", "above_valence_edge_in_hse06_ev": 0.92, "below_conduction_edge_in_hse06_ev": 4.48}, {"from_charge": "0", "to_charge": "+1", "above_valence_edge_in_hse06_ev": 3.47, "below_conduction_edge_in_hse06_ev": 1.94}, {"from_charge": "0", "to_charge": "−1", "above_valence_edge_in_hse06_ev": 5.74, "below_conduction_edge_in_hse06_ev": -0.33, "notes_on_hse06": ["Here it lies within the conduction band."]}, {"from_charge": "−1", "to_charge": "0", "above_valence_edge_in_hse06_ev": 2.15, "below_conduction_edge_in_hse06_ev": 3.25}], "u_by_charge_in_hse06_ev": {"+1": 5.24, "0": -1.15}, "states_in_hse06": [{"charge": "+2", "unpaired_electrons": 1, "carriers": "on or beside the defect", "formation_energy_in_r2scan_ev": -1.26, "correction_included_in_hse06_ev": 1.64, "bonds_of_the_added_Ag": "O at 2.10, O at 2.26, O at 2.38 Å", "atoms_with_most_spin": [{"atom": "Ag109", "spin": 0.45}, {"atom": "O43", "spin": 0.31, "from_the_added_atom_angstrom": 2.1, "bonds": "Ge at 1.84, Ge at 1.90, Ag at 2.10 Å"}], "unpaired_electrons_tried_in_either_method": [1], "starts": {"HSE06": 2, "r²SCAN": 16}, "largest_force_ev_per_angstrom": 0.016, "relaxed_positions_of_atoms_that_moved_over_0.15_angstrom": {"Ge2": [0.6, 10.2, 9.97], "Ge3": [9.86, 10.98, 5.63], "Ge7": [3.32, 8.66, 7.31], "Ge9": [10.53, 8.17, 7.45], "Ge13": [0.41, 11.86, 3.45], "Ge15": [1.52, 3.94, 12.17], "Ge19": [10.96, 4.1, 6.46], "Ge20": [-0.1, 0.85, 7.13], "Ge25": [11.08, 1.96, 0.88], "Ge26": [1.29, 6.54, 6.09], "Ge30": [9.85, 11.74, 0.73], "Ge34": [0.76, 2.84, 9.24], "Ge36": [2.1, 11.57, 7.67], "O37": [2.12, 11.51, 3.3], "O38": [0.75, 11.53, 8.82], "O39": [10.7, 7.54, 3.5], "O41": [8.7, 11.11, 12.37], "O43": [-0.31, 2.46, 6.15], "O44": [2.14, 10.09, 10.77], "O45": [10.43, 1.2, 12.37], "O48": [-0.21, 6.94, 6.86], "O53": [0.6, 3.14, 10.92], "O54": [8.73, 9.56, 2.73], "O55": [8.25, 6.64, 2.7], "O56": [9.91, 12.26, 6.81], "O59": [0.77, 4.81, 5.73], "O60": [0.2, 4.29, 8.41], "O61": [11.06, 11.01, 1.75], "O63": [11.64, 8.7, 8.69], "O69": [9.67, 2.93, 1.15], "O72": [2.55, 7.09, 7.15], "O73": [4.92, 6.76, 4.58], "O75": [8.72, 0.02, 1.28], "O76": [0.19, 1.25, 2.85], "O77": [1.84, 7.04, 4.53], "O81": [1.05, 2.99, 0.94], "O84": [2.28, 2.34, 8.58], "O85": [0.7, 8.49, 12.47], "O87": [9.29, 4.42, 6.24], "O89": [10.01, 9.41, 6.36], "O93": [11.24, 11.22, 4.58], "O95": [1.3, 8.95, 2.58], "O98": [10.92, 10.67, 10.79], "O99": [3.26, 8.05, 12.56], "O107": [-0.37, 1.62, 8.67], "Ag109": [0.64, 2.9, 4.33]}}, {"charge": "+1", "unpaired_electrons": 0, "carriers": "on or beside the defect", "lowest_of_the_charges_tried_at_fermi_levels": "below 4.34 eV", "formation_energy_in_r2scan_ev": -1.76, "correction_included_in_hse06_ev": 0.54, "bonds_of_the_added_Ag": "O at 2.31, O at 2.38 Å", "unpaired_electrons_tried_in_either_method": [0, 2], "starts": {"HSE06": 2, "r²SCAN": 17}, "largest_force_ev_per_angstrom": 0.014, "relaxed_positions_of_atoms_that_moved_over_0.15_angstrom": {"Ge20": [-0.16, 1.1, 6.94], "Ge26": [1.3, 6.74, 6.14], "O43": [-0.16, 2.62, 6.01], "O48": [-0.21, 7.32, 6.76], "O56": [9.84, 12.52, 6.6], "O59": [0.85, 5.07, 5.79], "O89": [9.87, 9.7, 6.69], "O95": [1.37, 8.87, 2.42], "Ag109": [1.09, 2.74, 4.07]}}, {"charge": "0", "unpaired_electrons": 1, "carriers": "on or beside the defect", "formation_energy_in_r2scan_ev": 2.11, "bonds_of_the_added_Ag": "Ge at 2.73 Å", "atoms_with_most_spin": [{"atom": "Ag109", "spin": 0.29}, {"atom": "Ge25", "spin": 0.18, "from_the_added_atom_angstrom": 2.7, "bonds": "O at 1.79, O at 1.81, O at 1.82, O at 1.84, Ag at 2.73 Å"}, {"atom": "O69", "spin": 0.1, "from_the_added_atom_angstrom": 3.4, "bonds": "Ge at 1.74, Ge at 1.82 Å"}], "other_minima": [{"uncorrected_energy_over_this_in_hse06_ev": 0.06, "unpaired_electrons": 1}], "unpaired_electrons_tried_in_either_method": [1], "starts": {"HSE06": 3, "r²SCAN": 19}, "largest_force_ev_per_angstrom": 0.038, "relaxed_positions_of_atoms_that_moved_over_0.15_angstrom": {"Ge25": [11.05, 1.93, 1.09], "Ge30": [9.85, 11.7, 0.82], "O41": [8.64, 11.12, 12.4], "O45": [10.41, 1.15, 12.53], "O69": [9.42, 2.75, 0.97], "O76": [0.02, 0.96, 2.93], "Ag109": [0.41, 3.6, 3.52]}}, {"charge": "−1", "unpaired_electrons": 0, "carriers": "on or beside the defect", "lowest_of_the_charges_tried_at_fermi_levels": "above 4.34 eV", "formation_energy_in_r2scan_ev": 5.01, "correction_included_in_hse06_ev": -0.04, "bonds_of_the_added_Ag": "Ge at 2.42, O at 2.44 Å", "other_minima": [{"uncorrected_energy_over_this_in_hse06_ev": 1.06, "unpaired_electrons": 0}], "unpaired_electrons_tried_in_either_method": [0], "starts": {"HSE06": 2, "r²SCAN": 23}, "largest_force_ev_per_angstrom": 0.019, "relaxed_positions_of_atoms_that_moved_over_0.15_angstrom": {"Ge1": [3.52, 1.59, 8.67], "Ge2": [0.95, 10.15, 9.48], "Ge4": [7.07, 11.88, 9.55], "Ge7": [3.25, 8.33, 7.7], "Ge8": [0.85, 7.25, 3.29], "Ge9": [10.48, 8.34, 7.35], "Ge14": [7.98, 3.67, 5.13], "Ge15": [1.55, 3.91, 12.26], "Ge18": [5.77, 9.0, 9.63], "Ge19": [10.63, 4.1, 6.6], "Ge20": [-0.29, 1.08, 7.18], "Ge21": [9.64, 10.37, 10.64], "Ge22": [9.35, 7.85, 2.49], "Ge23": [6.34, 1.96, 7.29], "Ge24": [7.4, 10.26, 3.81], "Ge25": [11.22, 1.84, 1.01], "Ge26": [1.24, 6.55, 6.23], "Ge27": [7.66, 7.17, 7.95], "Ge30": [10.0, 11.65, 0.65], "Ge31": [2.21, 9.34, 12.26], "Ge32": [4.81, 8.59, 4.75], "Ge34": [0.61, 2.91, 9.35], "Ge35": [9.2, 7.6, 12.12], "Ge36": [2.1, 11.94, 7.31], "O37": [2.04, 11.39, 3.23], "O38": [0.61, 11.41, 8.26], "O39": [10.69, 7.52, 3.53], "O40": [9.1, 8.7, 10.79], "O41": [9.04, 11.09, 12.12], "O42": [9.95, 8.06, 0.87], "O43": [-0.95, 2.55, 6.43], "O44": [2.3, 9.94, 10.66], "O45": [10.64, 1.1, 12.44], "O46": [4.49, 8.07, 8.9], "O47": [7.09, 0.66, 10.38], "O48": [0.15, 7.85, 6.52], "O49": [9.38, 7.07, 7.81], "O50": [3.22, 3.47, 12.03], "O51": [4.6, 2.09, 7.36], "O53": [0.52, 3.21, 11.05], "O54": [8.37, 9.23, 2.82], "O56": [9.78, 12.39, 6.79], "O57": [5.82, 8.47, 11.29], "O58": [6.85, 0.34, 7.62], "O59": [0.39, 5.05, 6.07], "O60": [-0.23, 4.28, 8.62], "O61": [10.92, 10.79, 1.87], "O63": [11.24, 8.75, 8.84], "O65": [6.76, 4.8, 4.56], "O67": [4.96, 5.75, 11.98], "O68": [1.21, 13.47, 6.9], "O69": [9.75, 2.79, 1.15], "O70": [7.19, 8.67, 8.67], "O71": [7.01, 5.91, 8.97], "O72": [2.57, 6.74, 7.34], "O73": [4.92, 6.87, 4.56], "O74": [3.99, 8.98, 6.23], "O75": [8.7, -0.12, 1.03], "O76": [0.11, 1.04, 2.88], "O77": [1.88, 6.81, 4.61], "O78": [6.35, 9.38, 4.87], "O79": [4.03, 9.45, 3.43], "O80": [2.15, 9.54, 8.14], "O81": [1.18, 2.9, 1.04], "O82": [7.06, 2.31, 5.75], "O83": [7.75, 6.67, 12.38], "O84": [2.28, 2.82, 8.84], "O85": [0.73, 8.45, 12.52], "O86": [6.85, 3.21, 8.42], "O87": [8.97, 4.61, 6.25], "O88": [4.31, 1.43, 10.23], "O89": [9.57, 9.56, 6.5], "O92": [7.02, 7.1, 6.33], "O93": [11.3, 11.08, 4.69], "O95": [1.37, 8.75, 2.63], "O97": [2.92, 10.11, 0.79], "O98": [11.3, 10.75, 10.46], "O99": [3.33, 8.04, 12.6], "O100": [8.44, 11.33, 4.68], "O103": [2.97, 12.4, 8.82], "O104": [5.75, 10.74, 9.73], "O105": [7.25, 4.16, 1.44], "O107": [-0.27, 1.48, 8.91], "Ag109": [3.41, -1.01, 4.84]}}]}